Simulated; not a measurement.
{"formula": "NaAg2F3", "space_group": "Pmmn", "property": "electric field gradients and quadrupole couplings", "method": {"name": "r²SCAN", "program": "dft", "known_error": "In our tests on 74 crystals, 83 quadrupole couplings of various elements lay typically 10% from the measured ones, and within 25% four times in five, though small ones can be far off."}, "notes": ["The gradients are for atoms at rest. Vzz is the tensor's principal value of largest size. A coupling is the size of eQVzz/h, for the isotope's tabulated quadrupole moment Q (Stone, IAEA, INDC(NDS)-0833, 2021). A site's number counts its element's sites in the structure's order.", "The remaining notes are on the crystal's structure and ground state.", "r²SCAN puts Cu's and Ag's filled d levels too high, so such a compound's gap is typically 1 to 2 eV too narrow, and can close."], "caution": "Some of these results are doubtful; see the notes after them.", "values": {"sites": {"Na": {"Vzz_1e21_V_per_m2": 0.49, "asymmetry": 0.09, "Vzz_axis": "along c (towards a neighbouring F)", "isotope": "23Na", "quadrupole_coupling_size_MHz": 1.23, "highest_NQR_line_MHz": 0.615}, "Ag": {"Vzz_1e21_V_per_m2": 4.18, "asymmetry": 0.96}, "F1": {"Vzz_1e21_V_per_m2": 4.18, "asymmetry": 0.87}, "F2": {"Vzz_1e21_V_per_m2": 4.76, "asymmetry": 0.14}}}, "structure": {"origin_choice": 2, "cell": {"a": 3.239, "b": 10.715, "c": 4.731}, "sites": [["Na", "2a", 0.25, 0.25, 0.1863], ["Ag", "4e", 0.25, 0.5746, 0.3106], ["F", "2a", 0.25, 0.25, 0.6855], ["F", "4e", 0.25, 0.6029, 0.8154]], "relaxed_in": "r²SCAN", "starting_structure": "a calculated one from the Alexandria database"}, "ground_state": {"method": "r²SCAN", "program": "dft", "energy_above_hull_meV_per_atom": 10, "magnetic_order": "none"}, "notes_on_the_results": {"notes": ["Where the asymmetry is near 1, Vzz's sign and axis say little."]}, "run_times": {"this_property": ["r²SCAN single point with electric field gradients (12 atoms, 240 k-points): 7 s on 4 vCPUs (AMD EPYC)."]}}